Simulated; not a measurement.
{"formula": "GaAlSb2", "space_group": "P-4m2", "property": "a dopant's or impurity's charge states, levels and formation energy", "of": {"defect": "interstitial K"}, "series": ["Guests between the atoms in GaAlSb2 (P-4m2)", "K between the atoms in different crystals"], "results": {"r²SCAN+rVV10": {"method": {"name": "r²SCAN+rVV10 supercell at one k-point, searched from several starting structures in PBEsol, corrected for its size, and set against HSE06's band edges, with the energies of the states that are stable or nearly so from a larger supercell of 96 atoms at four k-points", "program": "VASP 6.6.1 for the supercells and the alignment of the band edges, and our DFT code for the host's permittivities, gap in HSE06 and competing phases, with our own scripts for the search, the relaxations and the size correction", "known_error": "As it's run here, against 10 measured levels of interstitials (all in Si or Ge), this method was 0.08 eV off on average, or 7% of the gap (18% at worst), where guessing mid-gap is 27% off. Any that it didn't find in the gap (2) count as at its edge. That passed our mark. The tests of the method as it's run here weren't blind: the calculation, and our rules for which values count, were refined after results on those cases had been seen, though nothing was fitted to them. Formation energies were checked only for 8 interstitial 3d metals in Si, and were 0.43 eV (16%) from measured ones on average, and mostly too low.", "formation_energies": "They are VASP's, all lowered by 0.03 eV, which is our DFT code's difference from it on single points at a charge of +1, each with its own elements. That is because VASP's PAW files here are lighter."}, "values": {"host_band_gap_in_HSE06_eV": 1.09, "stable_charges": [1, 0], "transition_levels": [{"charges": "+1/0", "rests_on": "a hydrogen-like model with r²SCAN's band mass", "above_valence_band_eV": 1.08, "below_conduction_band_eV": 0.01, "kind": "shallow donor"}], "formation_energy_with_fermi_level_at_valence_band_top_eV": {"+1": 1.59, "0": 2.67}, "formation_energy_with_fermi_level_in_mid_gap_eV": 2.13, "growth_for_these_energies": {"favours_the_defect": "most", "chemical_potentials_from_elements_at_0_K_eV": {"K": -1.03}, "in_equilibrium_with": ["solid GaSb from the Materials Project", "solid K₃Ga₁₃ from the Materials Project", "solid AlSb from the Materials Project", "solid K₂Al₂Sb₃ from the Materials Project"]}}, "bader_charges": {"method": "Bader's partition of r²SCAN+rVV10's density in our DFT code, on VASP's structures and spins, in units of e. They are usually much smaller than formal charges.", "by_the_cell's_charge": {"+1": {"guest": 0.61, "nearest_neighbours": [{"element": "Ga", "count": 2, "mean_charge": 0.35, "in_the_perfect_crystal": 0.4}, {"element": "Al", "count": 2, "mean_charge": 1.72, "in_the_perfect_crystal": 1.84}, {"element": "Sb", "count": 6, "mean_charge": -1.11, "in_the_perfect_crystal": -1.12}]}}}, "second_code": {"method": "Our DFT code repeated the stable states in r²SCAN+rVV10 as single points on VASP's structures and spins, with its own PAW files and its own energies of the elements. It then searched each for a lower electronic state, with the spin free and the atoms held. The structures, the band edges, any change in a larger supercell and any hydrogen-like estimate are taken from the first calculation, so those aren't checked.", "formation_energy_from_the_elements_in_mid_gap": {"VASP_eV": 1.13, "dft_eV": 1.1, "difference_as_percent": -2.3}, "search_by_charge": {"+1": "It found no state more than 0.05 eV lower."}}}, "HSE06": {"method": {"name": "HSE06 supercell at one k-point, with the atoms relaxed from where r²SCAN+rVV10 left them after a search in PBEsol, and corrected for its size, with r²SCAN+rVV10's changes of energy in a larger supercell of 96 atoms at four k-points", "program": "Our DFT code, after the semilocal runs in VASP 6.6.1, with our own scripts for the search, the relaxations and the size correction", "known_error": "As it's run here, against 9 measured levels of interstitials (all in Si or Ge), this method was 0.13 eV off on average, or 12% of the gap (28% at worst), where guessing mid-gap is 26% off. Any that it didn't find in the gap (2) count as at its edge. That missed our pass mark, since it lacked over a fifth of the levels. It gave no value for 1 more. The tests of the method as it's run here weren't blind: the calculation, and our rules for which values count, were refined after results on those cases had been seen, though nothing was fitted to them."}, "values": {"host_band_gap_eV": 1.09, "stable_charges": [1, 0], "transition_levels": [{"charges": "+1/0", "rests_on": "a hydrogen-like model with r²SCAN's band mass", "above_valence_band_eV": 1.08, "below_conduction_band_eV": 0.01, "kind": "shallow donor"}]}}, "DD-RSH-CAM": {"method": {"name": "DD-RSH-CAM supercell at one k-point, with the atoms relaxed from where r²SCAN+rVV10 left them after a search in PBEsol, and corrected for its size, with r²SCAN+rVV10's changes of energy in a larger supercell of 96 atoms at four k-points", "program": "Our DFT code, after the semilocal runs in VASP 6.6.1, with our own scripts for the search, the relaxations and the size correction", "known_error": "As it's run here, against 9 measured levels of interstitials (all in Si or Ge), this method was 0.23 eV off on average, or 20% of the gap (54% at worst), and mostly too high, where guessing mid-gap is 26% off. Any that it didn't find in the gap (2) count as at its edge. That missed our pass mark, since it lacked over a fifth of the levels. It gave no value for 1 more. The tests of the method as it's run here weren't blind: the calculation, and our rules for which values count, were refined after results on those cases had been seen, though nothing was fitted to them."}, "values": {"host_band_gap_eV": 1.16, "stable_charges": [1, 0], "transition_levels": [{"charges": "+1/0", "rests_on": "a hydrogen-like model with r²SCAN's band mass", "above_valence_band_eV": 1.15, "below_conduction_band_eV": 0.01, "kind": "shallow donor"}]}}}, "agreement": "The functionals r²SCAN+rVV10, HSE06 and DD-RSH-CAM agree that this defect can turn positive (a donor level), and that it is stable at a charge of +1 and 0. A level counts here however deep it is, and needn't dope the crystal. The one level that can be compared is (+1/0): r²SCAN+rVV10, HSE06 and DD-RSH-CAM make it shallow by the same hydrogen-like model, and differ by under 1% of the gap. These results aren't independent: the hybrids start from r²SCAN+rVV10's structures and spins, or from each other's, and try no other charge, and r²SCAN+rVV10 takes HSE06's band edges.", "formation_energy_from_the_elements_in_mid_gap": {"about": "The guest comes from its element at 0 K, and any atom that it replaces returns to its own, so no compound limits their chemical potentials. The Fermi level is in the middle of HSE06's gap, and each method has its own lowest charge there. The elements have r²SCAN's structures and magnetic orders in each method, but for weak moments and moves worth under 0.05 eV, and any change that r²SCAN found in a larger supercell is added in each. Unless it's noted otherwise, the r²SCAN and rev-vdW-DF2 values are VASP's, shifted by our DFT code's difference from it on single points in r²SCAN. The HSE06 value comes from the same code and supercells as its levels, with no dispersion forces. The rev-vdW-DF2 value comes from single points in VASP on r²SCAN's structures and spins, at each charge within 0.5 eV of the lowest in r²SCAN. HSE06's and rev-vdW-DF2's formation energies haven't been checked against measurements.", "r²SCAN+rVV10": {"program": "VASP, shifted towards our DFT code", "charge": 1, "energy_eV": 1.1}, "HSE06": {"program": "our DFT code", "charge": 1, "energy_eV": 1.48, "by_charge_with_fermi_level_at_valence_band_top_eV": {"+1": 0.93}}, "rev-vdW-DF2": {"program": "VASP, shifted towards our DFT code", "charge": 1, "energy_eV": 1.15}, "agreement": {"on_the_sign": "they agree", "spread_eV": 0.38, "spread_as_percent_of_the_mean_size": 31}}, "explaining_quantities": {"about": "These are for the first supercell, and the charges that came out stable, except those whose energy is only an estimate. Each functional relaxes from the last one's structure, and stops once it's predicted to gain under 8 meV more (16 in r²SCAN, after its first step), so distances may be a few hundredths of an Å off its own minimum, or still the last one's. One k-point can split bonds that should be equal, by as much as 6% for a soft centre in a narrow gap, and so a splitting of that size doesn't show a real distortion. A guest's move off its site may be false too. Orbitals are Kohn–Sham ones at the supercell's one k-point, which misses the band edges, and count from that functional's own valence-band top with no correction for the cell's charge, so they aren't transition levels. The nearest atoms needn't all be bonded.", "host_band_edges_on_r²SCAN+rVV10's_structure_with_the_mean_potentials_aligned": {"r²SCAN+rVV10": {"valence_band_top_eV": 0.0, "conduction_band_bottom_eV": 0.73}, "HSE06": {"valence_band_top_eV": -0.23, "conduction_band_bottom_eV": 0.86}}, "host_static_permittivity_in_r²SCAN_principal_values": [13.6, 13.6, 13.6], "r²SCAN+rVV10": {"moments_and_shares": "within VASP's atomic spheres", "by_charge": {"+1": {"no_atom_moved_in_this_functional": true, "nearest_atoms_Å": {"Ga": [2.85, 2.87], "Al": [2.88, 2.89], "Sb": [3.12, 3.13, 3.13, 3.13, 3.13, 3.16]}, "largest_move_of_a_host_atom_Å": 0.24, "the_cell's_moment_μB": 0, "highest_filled_orbital": {"eV": -0.21, "percent_on_the_guest": 0}, "lowest_empty_orbital": {"eV": 1.27, "percent_on_the_guest": 3}}}}, "HSE06": {"moments_and_shares": "Hirshfeld's and Voronoi's, in our DFT code", "by_charge": {"+1": {"no_atom_moved_in_this_functional": true, "nearest_atoms_Å": {"Ga": [2.85, 2.87], "Al": [2.88, 2.88], "Sb": [3.13, 3.13, 3.13, 3.13, 3.14, 3.16]}, "largest_move_of_a_host_atom_Å": 0.24, "the_cell's_moment_μB": 0, "highest_filled_orbital": {"eV": -0.24, "percent_on_the_guest": 1}, "lowest_empty_orbital": {"eV": 1.65, "percent_on_the_guest": 2}}}}, "DD-RSH-CAM": {"moments_and_shares": "Hirshfeld's and Voronoi's, in our DFT code", "by_charge": {"+1": {"nearest_atoms_Å": {"Ga": [2.86, 2.87], "Al": [2.87, 2.88], "Sb": [3.13, 3.13, 3.13, 3.13, 3.14, 3.16]}, "largest_move_of_a_host_atom_Å": 0.24, "the_cell's_moment_μB": 0, "highest_filled_orbital": {"eV": -0.23, "percent_on_the_guest": 1}, "lowest_empty_orbital": {"eV": 1.67, "percent_on_the_guest": 2}}}}}, "structure": {"host": {"relaxed_in": "r²SCAN+rVV10", "relaxed_by": "our DFT code", "cell": {"a": 4.338, "c": 6.129}, "sites": [["Ga", "1a", 0, 0, 0], ["Al", "1c", 0.5, 0.5, 0.5], ["Sb", "2g", 0, 0.5, 0.2487]], "starting_structure": "an ordered model of a disordered alloy, made by putting other elements into a structure from the Materials Project or the Crystallography Open Database and relaxing it with the learned potential PET-OMat"}, "defect_in_r²SCAN+rVV10": {"supercell_vectors_Å": [[-4.338, -8.677, -6.129], [4.338, -8.677, 6.129], [-8.677, 4.338, 6.129]], "the_16_nearest_atoms_from_the_guest_by_charge_Å": {"+1": [["Ga", 2.34, 0.0, -1.64], ["Ga", -2.35, -0.01, -1.64], ["Al", -0.01, -2.32, 1.7], ["Al", -0.01, 2.34, 1.69], ["Sb", -2.22, 2.2, 0.02], ["Sb", 2.2, -2.22, 0.02], ["Sb", 2.2, 2.22, 0.02], ["Sb", -0.01, 0.0, -3.13], ["Sb", -2.23, -2.2, 0.04], ["Sb", -0.01, 0.02, 3.16], ["Ga", -2.15, -4.35, -1.47], ["Ga", 2.14, 4.36, -1.52], ["Al", -0.04, -2.2, -4.59], ["Ga", -2.18, 4.36, -1.49], ["Al", -0.03, 2.19, -4.6], ["Ga", 2.17, -4.36, -1.52]]}}}, "notes": {"on all the methods": ["Charges from +1 to −1 were calculated, in a supercell of 48 atoms whose images lie 11.5 Å apart. There, at one mean-value k-point, away from Γ, VASP relaxed 55 defect structures with PBEsol, and then, with r²SCAN+rVV10, the best at each charge that the defect held. A relaxation stops, often at its first step in the second functional, once it is predicted to gain under 4 meV more in the first or 8 meV in the second (16 after its first step), and that gain is counted. One that runs out of steps may have up to 50 meV left. The size correction (after Kumagai and Oba) uses a static permittivity of 13.6. Of the structures in PBEsol, 40 began from random places, at charges of +1 and 0. An earlier best structure at each such charge was also relaxed further in PBEsol, towards a tolerance of 0.2 meV. Where PBEsol left other forms near the best there, the lowest few were relaxed in r²SCAN+rVV10 too. That stage found no clearly lower state that is counted.", "Only its likeliest places and some random ones were calculated, so a lower one may have been missed.", "A guest that takes a host atom's site, and leaves that atom between the others, can count as this defect too, but the search often misses such forms. The values aren't compared with those of the two as separate defects, which may cost less.", "Only the nearest neighbours are listed, so longer bonds may be left out.", "Every value leaves out spin–orbit coupling, which in r²SCAN+rVV10 narrows the host's gap by 0.21 eV (28%).", "The host was relaxed with its symmetry kept. On a coarser k-mesh that both codes took, VASP's gap with the supercell's PAW files differs from our DFT code's in HSE06 by +0.032 eV (+2.9%), and in DD-RSH-CAM by +0.132 eV (+11.2%). The conduction-band bottom is set by our DFT code's gap, so depths below it from VASP's cells would change by as much against VASP's own.", "DD-RSH-CAM's share of exact exchange comes from the electronic permittivity in r²SCAN, and wasn't made self-consistent. Fitted to the screening in the random-phase approximation on r²SCAN's bands, its inverse range is 1.15 Å⁻¹.", "The search can still miss a lower structure. In 91 settled defects of a random sample, twelve further random starting structures at each charge that they held lowered the least energy at some Fermi level by over 0.1 eV in 11, in r²SCAN's first supercell. The median of those falls was 0.4 eV (17% of the gap), and the largest 1.9 eV. Counting unstable charges too, 27 of 424 states fell by over 0.1 eV. This record's search had one more round than was tested there, and how often that still misses a structure wasn't measured.", "To scale any error here, 0.1 eV is 9.1% of this crystal's gap in HSE06. The tests and other runs of ours that the methods' notes cite mostly used earlier builds of the programs."], "on r²SCAN+rVV10": ["Aligned by the mean electrostatic potential, HSE06's valence-band top lies 0.23 eV below r²SCAN+rVV10's, and its conduction-band bottom 0.13 eV above r²SCAN+rVV10's, whose gap is 0.73 eV with the supercell's settings. Unless it is said below, a deep level stays put while those edges move, so its depth changes by that edge's shift.", "With r²SCAN+rVV10, VASP also relaxed the states that are stable or nearly so in a larger supercell, of 96 atoms whose images lie 15.0 Å apart, and corrected them likewise. That changed their energies by −0.02 eV at +1. In that cell they and the perfect crystal were last relaxed with four k-points in place of one, which by itself changed their energies by up to 0.01 eV. The results include those changes, while the structures are the first cell's. Any other charge takes the change of the nearest one that was repeated. Counting from the valence-band top, the first cell alone gave (+1/0) shallow, about 0.01 eV from the conduction-band bottom by a hydrogen-like model.", "The level (+1/0) is shallow: no deeper state of its electron was found by a search that began in PBEsol, and a hydrogen-like model with a calculated band mass of 0.14 free-electron masses binds it by roughly 0.01 eV.", "At a charge of +1, it has 2 Ga at 2.86 Å, 2 Al at 2.88 Å and 6 Sb at 3.12 to 3.16 Å.", "These energies put the crystal 4 meV per atom above its competing phases of other formulas, which is within the functional's error, so it is taken as level with them, which narrows the chemical potentials' range or fixes them. From its element at 0 K, whatever else that would form, it costs 1.03 eV less.", "With the Fermi level at the valence-band top, the formation energy is 4.75 eV at a charge of −1. By these runs that charge is never stable, and in a larger cell the defect may not keep it.", "The chemical potentials rest on energies at 0 K in r²SCAN+rVV10, by our DFT code, of the elements, the host and any competing phases, each relaxed within its symmetry and searched for lower magnetic states in small cells. Those phases were picked from lists of known and predicted crystals by earlier calculations and learned potentials' estimates, so one may have been missed. Unmeasured cells that seem to be only the host with a little of the guest weren't counted."], "on HSE06": ["Our DFT code then relaxed the perfect cell and three of the defect's structures in HSE06, on the same lattice but without dispersion forces. The perfect cell's atoms moved by up to 0.01 Å, which gained 0.00 eV, and the defect's structures were given the same moves beforehand. The valence-band top and the gap of 1.09 eV are HSE06's by our DFT code for the crystal's own cell, whose atoms were relaxed likewise, but on a k-mesh and with its symmetry kept. That hardly changed the gap.", "At each structure's end our DFT code searched for a lower electronic state, with the net spin free. The atoms were held in that search, so it can miss a state that is lower only once they have moved. For the states that count it found none more than 0.03 eV lower.", "With r²SCAN+rVV10, VASP also relaxed the states that are stable or nearly so in a larger supercell, of 96 atoms whose images lie 15.0 Å apart, and corrected them likewise. That changed their energies by −0.02 eV at +1. In that cell they and the perfect crystal were last relaxed with four k-points in place of one, which by itself changed their energies by up to 0.01 eV. HSE06 wasn't run in that cell, and its energies at those charges are given the same changes. Any other charge takes the change of the nearest one that was repeated.", "As the Fermi level rises through the gap, the defect's charge goes from +1 to 0. (+1/0) is shallow: no deeper state of its electron was found, and a hydrogen-like model with a calculated band mass of 0.14 free-electron masses binds it by roughly 0.01 eV. No negative state was found to be stable in the gap (though the crossing (+1/−1) lies only 0.41 eV inside the conduction band).", "Counting from the valence-band top, the study from r²SCAN+rVV10's energies, in the same gap, has (+1/0) shallow, about 0.01 eV from the conduction-band bottom by a hydrogen-like model.", "At a charge of +1, it has 2 Ga at 2.86 Å, 2 Al at 2.88 Å and 6 Sb at 3.13 to 3.16 Å.", "The defect's own relaxation in HSE06 gained 0.00 eV at +1, 0.00 eV at 0 and 0.01 eV at −1.", "A shallow level's depth isn't the hybrid's own, since the model takes the mass and permittivity that the study in r²SCAN used."], "on DD-RSH-CAM": ["Our DFT code then relaxed the perfect cell and three of the defect's structures in DD-RSH-CAM, on the same lattice but without dispersion forces. The perfect cell's atoms moved by up to 0.02 Å, which gained 0.02 eV, and the defect's structures were given the same moves beforehand. The valence-band top and the gap of 1.16 eV are DD-RSH-CAM's by our DFT code for the crystal's own cell, whose atoms were relaxed likewise, but on a k-mesh and with its symmetry kept. That narrowed the gap by 0.01 eV. DD-RSH-CAM's share of exact exchange falls from 100% at short range to 8% at long range, which is the inverse of the crystal's electronic permittivity, and is half way between at 0.4 Å.", "At each structure's end our DFT code searched for a lower electronic state, with the net spin free. The atoms were held in that search, so it can miss a state that is lower only once they have moved. For the states that count it found none more than 0.03 eV lower.", "With r²SCAN+rVV10, VASP also relaxed the states that are stable or nearly so in a larger supercell, of 96 atoms whose images lie 15.0 Å apart, and corrected them likewise. That changed their energies by −0.02 eV at +1. In that cell they and the perfect crystal were last relaxed with four k-points in place of one, which by itself changed their energies by up to 0.01 eV. DD-RSH-CAM wasn't run in that cell, and its energies at those charges are given the same changes. Any other charge takes the change of the nearest one that was repeated.", "As the Fermi level rises through the gap, the defect's charge goes from +1 to 0. (+1/0) is shallow: no deeper state of its electron was found, and a hydrogen-like model with a calculated band mass of 0.14 free-electron masses binds it by roughly 0.01 eV. No negative state was found to be stable in the gap (though the crossing (+1/−1) lies only 0.32 eV inside the conduction band).", "Counting from the valence-band top, the study from r²SCAN+rVV10's energies, in HSE06's gap of 1.1 eV, has (+1/0) shallow, about 0.01 eV from the conduction-band bottom by a hydrogen-like model.", "At a charge of +1, it has 2 Ga at 2.87 Å, 2 Al at 2.87 Å and 6 Sb at 3.13 to 3.16 Å.", "The defect's own relaxation in DD-RSH-CAM gained 0.00 eV at +1, 0.00 eV at 0 and 0.01 eV at −1.", "A shallow level's depth isn't the hybrid's own, since the model takes the mass and permittivity that the study in r²SCAN used."]}, "run_times": ["HSE06 single point, with a search for lower states, in our DFT code (48 atoms): 128 s on 8 vCPUs (AMD EPYC).", "HSE06 relaxation, with a search for lower states, in our DFT code, 4 runs (48 to 49 atoms): 73 to 246 s each on 8 vCPUs (AMD EPYC).", "HSE06 band edges of the host in our DFT code (4 atoms): 7 s on 16 vCPUs (AMD EPYC).", "HSE06 relaxation of the host's own cell in our DFT code (4 atoms): 20 s on 8 vCPUs (Intel Xeon).", "HSE06 band edges of the host in our DFT code (4 atoms): 28 s on 8 vCPUs (Intel Xeon).", "DD-RSH-CAM single point, with a search for lower states, in our DFT code (48 atoms): 149 s on 8 vCPUs (AMD EPYC).", "DD-RSH-CAM relaxation, with a search for lower states, in our DFT code, 4 runs (48 to 49 atoms): 109 to 308 s each on 8 vCPUs (AMD EPYC).", "DD-RSH-CAM band edges of the host in our DFT code (4 atoms): 7 s on 16 vCPUs (AMD EPYC).", "DD-RSH-CAM relaxation of the host's own cell in our DFT code (4 atoms): 11 s on 8 vCPUs (AMD EPYC).", "DD-RSH-CAM band edges of the host in our DFT code (4 atoms): 43 s on 8 vCPUs (Intel Xeon).", "HSE06 single point of a reference in our DFT code (1 atoms): 9 s on 8 vCPUs (AMD EPYC).", "r²SCAN+rVV10 single point, with a search for lower states, in our DFT code, 2 runs (48 to 49 atoms): 32 to 51 s each on 8 vCPUs (AMD EPYC).", "r²SCAN+rVV10 single point of a reference in our DFT code (1 atoms): 3 s on 8 vCPUs (Intel Xeon)."]}